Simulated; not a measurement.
{"formula": "C24H38Br2NiO2P2", "space_group": "P-1", "property": "electric field gradients and quadrupole couplings", "method": {"name": "r²SCAN+rVV10", "program": "our DFT code", "known_error": "In our tests on 74 crystals, 83 quadrupole couplings of various elements lay typically 10% from the measured ones, and within 25% four times in five, though small ones can be far off."}, "notes": ["The gradients are for atoms at rest. Vzz is the tensor's principal value of largest size. A coupling is the size of eQVzz/h, for the isotope's tabulated quadrupole moment Q (Stone, IAEA, INDC(NDS)-0833, 2021). A site's number counts its element's sites in the structure's order.", "The gradient at Ni is less sure than the known error says. In our repeats of gradients over 0.3 × 10²¹ V/m² that passed our other checks, our DFT code's and VASP's sizes differed by over a quarter at 17 of 48 sites of Ni and 12 of 44 of Ir, against 4% of all others.", "Our tests had no ²H. Where water or a CH₃, NH₃ or NH₄ group turns, a measured coupling is an average, and can be far smaller."], "caution": "The crystal's structure or ground state is in some doubt; see the notes after the results.", "values": {"sites": {"Ni": {"Vzz_1e21_V_per_m2": -13.1, "asymmetry": 0.44, "isotope": "61Ni", "quadrupole_coupling_size_MHz": 51.3, "highest_NQR_line_MHz": 26.5}, "H1": {"Vzz_1e21_V_per_m2": 2.69, "asymmetry": 0.01, "isotope": "2H", "quadrupole_coupling_size_MHz": 0.186, "highest_NQR_line_MHz": 0.14}, "H2": {"Vzz_1e21_V_per_m2": 2.85, "asymmetry": 0.04, "isotope": "2H", "quadrupole_coupling_size_MHz": 0.197, "highest_NQR_line_MHz": 0.15}, "H3": {"Vzz_1e21_V_per_m2": 2.82, "asymmetry": 0.04, "isotope": "2H", "quadrupole_coupling_size_MHz": 0.195, "highest_NQR_line_MHz": 0.148}, "H4": {"Vzz_1e21_V_per_m2": 2.78, "asymmetry": 0.03, "isotope": "2H", "quadrupole_coupling_size_MHz": 0.192, "highest_NQR_line_MHz": 0.145}, "H5": {"Vzz_1e21_V_per_m2": 2.93, "asymmetry": 0.07, "isotope": "2H", "quadrupole_coupling_size_MHz": 0.203, "highest_NQR_line_MHz": 0.156}, "H6": {"Vzz_1e21_V_per_m2": 2.88, "asymmetry": 0.08, "isotope": "2H", "quadrupole_coupling_size_MHz": 0.199, "highest_NQR_line_MHz": 0.153}, "H7": {"Vzz_1e21_V_per_m2": 2.83, "asymmetry": 0.03, "isotope": "2H", "quadrupole_coupling_size_MHz": 0.195, "highest_NQR_line_MHz": 0.148}, "H8": {"Vzz_1e21_V_per_m2": 2.85, "asymmetry": 0.06, "isotope": "2H", "quadrupole_coupling_size_MHz": 0.197, "highest_NQR_line_MHz": 0.151}, "H9": {"Vzz_1e21_V_per_m2": 2.83, "asymmetry": 0.04, "isotope": "2H", "quadrupole_coupling_size_MHz": 0.195, "highest_NQR_line_MHz": 0.148}, "H10": {"Vzz_1e21_V_per_m2": 2.79, "asymmetry": 0.03, "isotope": "2H", "quadrupole_coupling_size_MHz": 0.193, "highest_NQR_line_MHz": 0.146}, "H11": {"Vzz_1e21_V_per_m2": 2.79, "asymmetry": 0.03, "isotope": "2H", "quadrupole_coupling_size_MHz": 0.193, "highest_NQR_line_MHz": 0.146}, "H12": {"Vzz_1e21_V_per_m2": 2.7, "asymmetry": 0.01, "isotope": "2H", "quadrupole_coupling_size_MHz": 0.187, "highest_NQR_line_MHz": 0.141}, "H13": {"Vzz_1e21_V_per_m2": 2.9, "asymmetry": 0.06, "isotope": "2H", "quadrupole_coupling_size_MHz": 0.201, "highest_NQR_line_MHz": 0.154}, "H14": {"Vzz_1e21_V_per_m2": 2.78, "asymmetry": 0.03, "isotope": "2H", "quadrupole_coupling_size_MHz": 0.192, "highest_NQR_line_MHz": 0.146}, "H15": {"Vzz_1e21_V_per_m2": 2.92, "asymmetry": 0.07, "isotope": "2H", "quadrupole_coupling_size_MHz": 0.202, "highest_NQR_line_MHz": 0.155}, "H16": {"Vzz_1e21_V_per_m2": 2.77, "asymmetry": 0.03, "isotope": "2H", "quadrupole_coupling_size_MHz": 0.191, "highest_NQR_line_MHz": 0.145}, "H17": {"Vzz_1e21_V_per_m2": 2.78, "asymmetry": 0.03, "isotope": "2H", "quadrupole_coupling_size_MHz": 0.192, "highest_NQR_line_MHz": 0.146}, "H18": {"Vzz_1e21_V_per_m2": 2.79, "asymmetry": 0.04, "isotope": "2H", "quadrupole_coupling_size_MHz": 0.193, "highest_NQR_line_MHz": 0.147}, "H19": {"Vzz_1e21_V_per_m2": 2.78, "asymmetry": 0.03, "isotope": "2H", "quadrupole_coupling_size_MHz": 0.192, "highest_NQR_line_MHz": 0.146}, "C1": {"Vzz_1e21_V_per_m2": 0.93, "asymmetry": 0.1}, "C2": {"Vzz_1e21_V_per_m2": 0.79, "asymmetry": 0.41}, "C3": {"Vzz_1e21_V_per_m2": -3.83, "asymmetry": 0.54}, "C4": {"Vzz_1e21_V_per_m2": 2.19, "asymmetry": 0.36}, "C5": {"Vzz_1e21_V_per_m2": 2.12, "asymmetry": 0.25}, "C6": {"Vzz_1e21_V_per_m2": 1.09, "asymmetry": 0.21}, "C7": {"Vzz_1e21_V_per_m2": 3.11, "asymmetry": 0.07}, "C8": {"Vzz_1e21_V_per_m2": 2.96, "asymmetry": 0.15}, "C9": {"Vzz_1e21_V_per_m2": 0.88, "asymmetry": 0.65}, "C10": {"Vzz_1e21_V_per_m2": 2.57, "asymmetry": 0.16}, "C11": {"Vzz_1e21_V_per_m2": 0.97, "asymmetry": 0.19}, "C12": {"Vzz_1e21_V_per_m2": 1.07, "asymmetry": 0.36}, "P": {"Vzz_1e21_V_per_m2": 12.6, "asymmetry": 0.58}, "O": {"Vzz_1e21_V_per_m2": 16.2, "asymmetry": 0.59, "isotope": "17O", "quadrupole_coupling_size_MHz": 10.0, "highest_NQR_line_MHz": 2.85}, "Br": {"Vzz_1e21_V_per_m2": 40.3, "asymmetry": 0.22, "Vzz_axis": "towards a neighbouring Ni", "isotope": "79Br", "quadrupole_coupling_size_MHz": 301, "highest_NQR_line_MHz": 152}}}, "structure": {"cell": {"a": 8.089, "b": 8.588, "c": 10.797, "alpha": 108.75, "beta": 94.29, "gamma": 114.22}, "sites": [["Ni", "1a", 0, 0, 0], ["H", "2i", -0.0081, 0.852, 0.3406], ["H", "2i", 0.0941, 0.4135, 0.8826], ["H", "2i", 0.1099, 0.7222, 0.0785], ["H", "2i", 0.1263, 0.6538, 0.215], ["H", "2i", 0.1171, 0.7407, 0.4567], ["H", "2i", 0.1952, 0.7659, 0.8602], ["H", "2i", 0.2627, 0.159, 0.3881], ["H", "2i", 0.2789, 0.5452, 0.3965], ["H", "2i", 0.2774, 0.2244, 0.6405], ["H", "2i", 0.3211, 0.0643, 0.2379], ["H", "2i", 0.336, 0.9864, 0.3695], ["H", "2i", 0.341, 0.3444, 0.8966], ["H", "2i", 0.3632, 0.5763, 0.8015], ["H", "2i", 0.3823, 0.0811, 0.6446], ["H", "2i", 0.4058, 0.4669, 0.5714], ["H", "2i", 0.386, 0.6908, 0.0517], ["H", "2i", 0.441, 0.1669, 1.0096], ["H", "2i", 0.4961, 0.0673, 0.8576], ["H", "2i", 0.5151, 0.3243, 0.7207], ["C", "2i", 0.0474, 0.6996, 0.1613], ["C", "2i", 0.0541, 0.8776, 0.2578], ["C", "2i", 0.1507, 0.7665, 0.6616], ["C", "2i", 0.1747, 0.7058, 0.5315], ["C", "2i", 0.2168, 0.7197, 0.7596], ["C", "2i", 0.255, 0.0316, 0.317], ["C", "2i", 0.2655, 0.5972, 0.4989], ["C", "2i", 0.3087, 0.6116, 0.7256], ["C", "2i", 0.3347, 0.2108, 0.8381], ["C", "2i", 0.3334, 0.5503, 0.5961], ["C", "2i", 0.3777, 0.2088, 0.7023], ["C", "2i", 0.479, 0.1859, 0.9188], ["P", "2i", 0.0909, 0.0444, 0.8204], ["O", "2i", 0.0523, 0.8671, 0.6834], ["Br", "2i", 0.1982, 0.3065, 0.1273]], "relaxed_in": "r²SCAN+rVV10", "starting_structure": "a measured one from the Crystallography Open Database"}, "ground_state": {"method": "r²SCAN+rVV10", "program": "our DFT code", "energy_above_hull_meV_per_atom": 111, "magnetic_order": "none"}, "notes_on_the_results": {"notes": ["By Löwdin's projections, Br's p orbital along the axis of Vzz holds 1.61 electrons, and the two across it 1.94 each on average. These counts move charge from anions to cations, so they compare only between sites with like neighbours, and to about 0.03 electron. In our tests such counts followed large changes of a gradient, but not always those of about 10%.", "The remaining notes are on the crystal's structure and ground state.", "Its volume ends 5% smaller than in the measured structure from which it began. The calculation leaves out thermal and zero-point expansion.", "In our tests on crystals of molecules, so narrow a gap in r²SCAN+rVV10 was typically 40 to 50% narrower than HSE06's."]}, "run_times": {"this_property": ["Our DFT code, r²SCAN+rVV10 single point with electric field gradients (69 atoms, 72 k-points): 48 s on 16 vCPUs (Intel Xeon).", "Our DFT code, r²SCAN+rVV10 single point (69 atoms, 72 k-points): 83 s on 16 vCPUs (Intel Xeon).", "Together these used 35 vCPU-minutes."]}}